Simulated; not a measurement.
{"formula": "AgIn2PSe2", "space_group": "I-4m2", "property": "point defect", "of": {"defect": "In on Ag's site"}, "method": {"name": "r²SCAN+rVV10 supercell at one k-point, searched from several starting structures in PBEsol, corrected for its size, and set against HSE06's band edges", "program": "VASP 6.6.1, with our DFT code for the band edges and the permittivity, and pydefect 0.10.1 for the correction", "known_error": "This sort of defect wasn't checked systematically, but donors' levels deeper than 0.1 eV were 0.4 eV from measured ones on average, and anion vacancies' 0.6 eV; formation energies were 0.5 eV off for Schottky and Frenkel pairs, nearly all in halides, and a like calculation of neutral oxygen vacancies was 0.8 eV off."}, "notes": ["Charges from +2 to 0 were calculated, in a supercell of 54 atoms whose images lie 12.5 Å apart. There, at one mean-value k-point, away from Γ, VASP relaxed eleven defect structures with PBEsol, and then, with r²SCAN+rVV10, the best at each charge that the defect held. A relaxation stops, often at its first step in the second functional, once it is predicted to gain under 4 meV more in the first or 8 meV in the second, and that gain is counted. One that runs out of steps may have up to 50 meV left. The size correction (after Kumagai and Oba) uses a static permittivity of 10.1 to 11.3 by axis, from our DFT code's perturbation theory with r²SCAN. That functional gives this crystal a direct gap of only 0.37 eV, so the permittivity is a rough one, from a coarse k-mesh that avoids the points of high symmetry.", "Only the nearest neighbours are listed, so longer bonds may be left out.", "The remaining notes are on the crystal's structure and ground state.", "r²SCAN+rVV10 puts Cu's and Ag's filled d levels too high, so such a compound's gap is typically 0.6 to 1.1 eV too narrow, and can close."], "caution": "Some of these results are doubtful; see the notes after them.", "structure": {"cell": {"a": 4.18, "c": 18.456}, "sites": [["Ag", "2a", 0, 0, 0], ["In", "4e", 0, 0, 0.3289], ["P", "2c", 0, 0.5, 0.25], ["Se", "4f", 0, 0.5, 0.5865]], "relaxed_in": "r²SCAN+rVV10", "starting_structure": "a calculated one, made by putting other elements into a structure from the Materials Project or the Crystallography Open Database and relaxing it with the learned potential PET-OMat"}, "values": {"host_band_gap_eV": 0.86, "stable_charges": [2, 1, 0], "further_charges_may_be_stable": true, "transition_levels": [{"charges": "+2/+1", "above_valence_band_eV": 0.82, "below_conduction_band_eV": 0.04, "kind": "shallow donor"}, {"charges": "+1/0", "above_valence_band_eV": 0.85, "below_conduction_band_eV": 0.01, "kind": "shallow donor"}], "formation_energy_with_fermi_level_at_valence_band_top_eV": {"+2": -0.76, "+1": 0.06, "0": 0.91}, "formation_energy_with_fermi_level_in_mid_gap_eV": 0.1, "growth_for_these_energies": {"favours_the_defect": "most", "chemical_potentials_from_elements_at_0_K_eV": {"In": -0.64, "Ag": 0.0}, "in_equilibrium_with": ["the phases into which the crystal would decompose, in its place", "elemental Ag", "solid AgP₂ from the Materials Project", "solid InP from the Materials Project"]}}, "ground_state": {"method": "r²SCAN+rVV10", "program": "our DFT code", "energy_above_hull_meV_per_atom": 16, "magnetic_order": "none"}, "notes_on_the_results": {"notes": ["Aligned by the mean electrostatic potential, HSE06's valence-band top lies 0.34 eV below r²SCAN+rVV10's, and its conduction-band bottom 0.20 eV above r²SCAN+rVV10's, whose gap is 0.31 eV with the supercell's settings. Unless it is said below, a deep level stays put while those edges move, so its depth changes by that edge's shift.", "The level (+2/+1) is shallow: no deeper state of its electron was found by a search that began in PBEsol, and a hydrogen-like model with a calculated band mass of 0.088 free-electron masses binds it by roughly 0.04 eV. The level (+1/0) is shallow: no deeper state of its electron was found by a search that began in PBEsol, and a hydrogen-like model with a calculated band mass of 0.088 free-electron masses binds it by roughly 0.01 eV.", "At a charge of +2, it has 4 Se at 2.62 Å, where Ag had 4 Se at 2.63 Å.", "At a charge of 0 it or the atoms near it can rearrange, but the best such structure that was found misses being stable by 0.52 eV where it comes nearest: it has 4 Se at 2.73 to 2.91 Å, where Ag had 4 Se at 2.63 Å, and lies 0.7 Å off the site.", "These energies put the crystal 16 meV per atom above its competing phases of other formulas, which is within the functional's error, so it is taken as level with them, which narrows the chemical potentials' range or fixes them.", "No run was made at a negative charge, since the search stops where PBEsol shows no level of the defect's own for more electrons, so such a state isn't ruled out.", "With the Fermi level less than 0.38 eV above the valence-band top its energy is below zero, so it would form until it had pushed the Fermi level back."]}, "run_times": {"this_property": ["Our DFT code, r²SCAN single point, 2 runs (6 atoms): 8 s (64 k-points) and 12 s (243 k-points) on 4 vCPUs (AMD EPYC).", "Our DFT code, r²SCAN single point with band energies, 4 runs (6 atoms): from 8 s (147 k-points, bands at 4 k-points) to 20 s (144 k-points, bands at 92 k-points) on 4 vCPUs (AMD EPYC), summing to 49 s.", "Our DFT code, HSE06 single point, 2 runs (6 atoms, 147 k-points): 35 to 42 s each on 16 vCPUs (AMD EPYC).", "Our DFT code, r²SCAN DFPT permittivity and Born charges with their ground state (6 atoms, 64 k-points): 3.1 min on 4 vCPUs (AMD EPYC).", "Our DFT code, r²SCAN DFPT Γ-point phonons with their ground state (6 atoms, 64 k-points): 12 min on 4 vCPUs (AMD EPYC).", "pydefect, finite-size charge corrections, 14 runs: 2 to 3 s each on 4 vCPUs, summing to 32 s.", "Its runs, timed or not, include those on the perfect crystal, and any on an element, but not those behind its hull of competing phases."]}}